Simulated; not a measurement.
{"formula": "Ga4AlSb5", "space_group": "R3m", "property": "point defect", "of": {"defect": "interstitial Sb"}, "method": {"name": "HSE06 supercell at one k-point, with the atoms held where r²SCAN+rVV10 left them after a search in PBEsol, and corrected for its size", "program": "VASP 6.6.1, with our DFT code for the band gap and the permittivities, and pydefect 0.10.1 for the correction", "known_error": "This sort of defect wasn't checked systematically, but donors' levels deeper than 0.1 eV were 0.3 eV from measured ones on average, and anion vacancies' 0.5 eV."}, "notes": ["Charges from +1 to −3 were calculated, in a supercell of 70 atoms whose images lie 11.4 Å apart. There, at one mean-value k-point, away from Γ, VASP relaxed 16 defect structures with PBEsol, and then, with r²SCAN+rVV10, the best at each charge that the defect held. A relaxation stops, often at its first step in the second functional, once it is predicted to gain under 4 meV more in the first or 8 meV in the second, and that gain is counted. One that runs out of steps may have up to 50 meV left. The size correction (after Kumagai and Oba) uses a static permittivity of 15.0 to 15.2 by axis.", "Only its likeliest places were calculated, so a lower one may have been missed. Only the nearest neighbours are listed, so longer bonds may be left out.", "The remaining notes are on the crystal's structure and ground state.", "Without spin–orbit coupling, a narrow gap in r²SCAN+rVV10 of a compound of Sb, Te, Hg or Tl can be too wide as well as too narrow.", "With spin–orbit coupling a gap in r²SCAN+rVV10 is usually too narrow, so it needn't be nearer the real one than the gap without."], "structure": {"cell": {"a": 4.325, "c": 52.961}, "sites": [["Ga", "3a", 0, 0, 0], ["Ga", "3a", 0, 0, 0.2004], ["Ga", "3a", 0, 0, 0.3998], ["Ga", "3a", 0, 0, 0.6002], ["Al", "3a", 0, 0, 0.8], ["Sb", "3a", 0, 0, 0.0499], ["Sb", "3a", 0, 0, 0.2503], ["Sb", "3a", 0, 0, 0.4498], ["Sb", "3a", 0, 0, 0.6501], ["Sb", "3a", 0, 0, 0.8504]], "relaxed_in": "r²SCAN+rVV10", "starting_structure": "a guess, made by putting other elements into another crystal's structure, and relaxing or resizing it with learned potentials"}, "values": {"host_band_gap_eV": 0.96, "stable_charges": [1, -1], "further_charges_may_be_stable": true, "transition_levels": [{"charges": "+1/-1", "above_valence_band_eV": 0.56, "below_conduction_band_eV": 0.4}]}, "ground_state": {"method": "r²SCAN+rVV10", "program": "our DFT code", "energy_above_hull_meV_per_atom": 1, "magnetic_order": "none"}, "notes_on_the_results": {"notes": ["VASP then ran HSE06 on four of the defect's structures and on the perfect cell, with the atoms held. Those are the states that were stable in r²SCAN or might become so, and the hybrid hasn't tested any other charge. The valence-band top is the perfect cell's highest level, moved by r²SCAN's step from its k-point to the true top, and the gap of 1.0 eV is HSE06's by our DFT code. These values leave out spin–orbit coupling, which narrows the ground state's gap by 0.21 eV.", "As the Fermi level rises through the gap, the defect's charge goes from +1 to −1. (+1/−1) lies 0.56 eV above the valence-band top and 0.40 eV below the conduction-band bottom. It takes more than one electron at once, but there the charge 0 lies 0.01 eV higher, so near that a negative U isn't shown.", "Counting from the valence-band top, the study from r²SCAN+rVV10's energies, in the same gap, has (+1/0) at 0.39 eV; (0/−1) at 0.44 eV.", "At a charge of −1, it has 3 Al at 2.55 to 2.76 Å and 1 Sb at 2.83 Å, and one Sb atom has moved 1.5 Å away from it. At a charge of +1, it has 1 Ga at 2.51 Å, 2 Sb at 2.78 to 2.88 Å and 1 Al at 3.04 Å, and one Ga atom has moved 0.9 Å away from it."]}, "run_times": {"this_property": ["Our DFT code, r²SCAN single point, 2 runs (10 atoms): 9 s (49 k-points) and 15 s (169 k-points) on 4 vCPUs (AMD EPYC).", "Our DFT code, r²SCAN single point with band energies, 3 runs (10 atoms, 100 k-points): from 14 s (bands at 7 k-points) to 27 s (bands at 55 k-points) on 4 vCPUs (AMD EPYC), summing to 57 s.", "Our DFT code, HSE06 single point with band energies (10 atoms, 64 k-points, bands at 2 k-points): 2.0 min on 16 vCPUs (AMD EPYC).", "Our DFT code, r²SCAN DFPT Γ-point phonons, permittivity and Born charges with their ground state (10 atoms, 169 k-points, further k-points of its own for the field's response): 4.4 min on 16 vCPUs (AMD EPYC).", "pydefect, finite-size charge corrections, 24 runs: 2 to 3 s each on 4 vCPUs (AMD EPYC), summing to 58 s.", "Its runs, timed or not, include those on the perfect crystal, and the semilocal search for the defect's structures."]}}